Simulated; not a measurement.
{"material": "amorphous Al₀.₈Si₀.₂O₁.₆ on 4H-SiC", "family": "amorphous insulators on GaN and silicon carbide", "design": {"channel": "4H-SiC", "host": "Al", "guest": "Si", "share": 0.2, "nitrogen": 0}, "what": "band alignment of amorphous Al₀.₈Si₀.₂O₁.₆ on 4H-SiC(0001)", "method": "The line-up is the mean of 10 stacks in r²SCAN, and the insulator's edges are the median of 6 vibrating cells in dielectric-dependent PBE0. All were quenched with the learned potential PET-MAD. The channel's edges are HSE06's, with spin–orbit coupling. The code is our DFT code, but for the channel's lattice and spin–orbit shift and the permittivity, which are VASP's. The interfaces are abrupt, with no interlayer. A stack has a gap if r²SCAN gives it over 0.3 eV at its one k-point. The others are averaged in, and the barriers are unsound if they are the majority. VASP is version 6.6.1, in our patched build r9 for the channel, and our patched build r10 for the permittivity. Stacks and cells of the glass are tested by their structures, with limits of our own, and those that fail are left out of the means. A stack fails if no chain of bonds leads through its insulator, if it holds a molecule of N₂, or if it partly crystallised. A cell of the glass fails for either of the last two reasons, and also counts as partly crystallised if neighbouring cations' bond-order vectors q₆ overlap by over 0.5 on average. One with a bond between two anions is also run in r²SCAN on 2×2×2 k-points, and fails unless it has a gap of at least 0.5 eV there. Any that fail several tests are counted under only one. The method's own check against measurements was made without these tests. PET-MAD gives forces in two ways, as the gradient of its energy and by a quicker direct prediction, which needn't agree with it. The glass alone was quenched with the gradient. The stacks, and the glasses in the method's own check against measurements, were quenched with the direct forces. On average, the middles of the stacks' films are 92% as dense as the glass. The optical permittivity is from r²SCAN in VASP.", "check_against_measurements": {"summary": "Barriers for holes were compared with 18 photoemission values from three groups, mostly of simple oxides on GaN. A change of insulator within one group's values was 0.63 eV off, against 1.03 eV for predicting no change, but among the metal oxides alone it was hardly better than predicting no change. Barriers for electrons failed the same check (1.6 eV off, no better than no change), and oxynitrides, the interface's own dipole and the other properties are unchecked.", "properties": {"barrier for holes": {"bar": "missed, with an error in a change of 0.63 eV, where 0.5 was allowed and predicting no change gives 1.03", "least_change_taken_as_resolved": "0.65 eV"}}, "failed": {"barrier for electrons": "an error in a change of 1.63 eV, against a bar of 0.50 and 1.60 for predicting no change"}}, "known_limit": "Against 12 measured cases on GaN and SiC, ten of this method's conduction edges were within about 0.8 eV, as often high as low. MgO's was about 3 eV too low, and that of an oxide of Al and Ti 1.5 eV too high. So a change in the barrier for electrons between insulators was no better than predicting none.", "caveats": ["By our own rule, a cell is partly crystallised if its cations' strongest Bragg peak is over half a perfect crystal's. Glassy ones have 0.15 to 0.4 of it, and some lie between.", "The hybrid's gaps of these glasses can miss those of real films by about 2 eV either way. Silica's is 9.9 eV against a measured 8.9 (Afanas'ev and Stesmans, 2000), and MgO's barriers on GaN are 2.3 eV for holes and 0.1 for electrons, against a measured 1.2 and 2.8 (Supardan and colleagues, 2019)."], "against_photoemission": "This very pair wasn't compared. In the check's Al₂O₃ on 4H-SiC, the insulator's conduction edge over the channel's valence edge is 0.82 eV below one group's measured value, and the barrier for holes is 0.71 eV above one group's measured value. This design may miss by another amount.", "percent_of_stacks_with_a_gap": 100.0, "channel_gap_ev": 3.137, "values": {"electron_barrier_ev": 1.288, "hole_barrier_ev": 3.203, "insulator_gap_ev": 7.629, "density_g_cm3": 2.727, "optical_permittivity": 2.516}, "standard_errors_of_sampling": {"electron_barrier_ev": 0.119, "hole_barrier_ev": 0.171, "insulator_gap_ev": 0.131, "density_g_cm3": 0.064, "optical_permittivity": 0.04}, "tests_of_the_structures": {"stacks": {"calculated": 10, "passed": 10}, "cells_of_the_glass": {"calculated": 6, "passed": 6}}, "definitions": "The barrier for holes is the channel's valence edge less the insulator's, and that for electrons is the insulator's conduction edge less the channel's. By our own rule, the glass's valence edge passes over one filled level for every 20 anions, which in oxides usually puts it 0.2 to 0.7 eV under the highest, and with nitrogen can put it further. Its conduction edge passes over up to as many empty levels that are spread over fewer than ten atoms.", "run_times": ["r²SCAN and HSE06 on the channel's crystal in our DFT code (8 atoms): 8 s on 16 vCPUs (Intel Xeon).", "melt and quench of the insulator on the channel with PET-MAD, 10 runs (297 atoms): 975 to 6,351 s each on 16 vCPUs (AMD EPYC, Intel Xeon).", "r²SCAN relaxation of the stack in our DFT code, 10 runs (393 atoms): 176 to 672 s each on 16 vCPUs (AMD EPYC, Intel Xeon).", "melt, quench and vibrations of the glass with PET-MAD, on its energy's gradient, 6 runs (117 atoms): 5,749 to 5,872 s each on 4 vCPUs (AMD EPYC).", "r²SCAN relaxation of the glass in our DFT code, 6 runs (117 atoms): 71 to 146 s each on 16 vCPUs (AMD EPYC).", "levels of the glass in our DFT code, once with HSE06 and twice with dielectric-dependent PBE0, 6 runs (117 atoms): 137 to 496 s each on 16 vCPUs (AMD EPYC, Intel Xeon)."]}